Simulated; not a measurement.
{"formula": "Ti3Ga", "space_group": "Pmmn", "property": "plasma frequency and Fermi velocity", "method": {"name": "r²SCAN", "program": "The DFT code and BoltzTraP2 26.3.1", "known_error": "In our tests on 28 metals, its plasma frequencies missed the measured ones by 13% in the median and were mostly too high, most of all in the magnets Fe and FeSn, at 1.7 and 2.6 times the measured."}, "notes": ["BoltzTraP2 interpolated the bands from 1640 irreducible k-points. The sums over the Fermi surface are at 300 K, without spin–orbit coupling. The plasma frequency is Drude's, unscreened. All electrons are taken to have one mean free path λ, which isn't calculated. Correlations that make electrons heavier are left out.", "These are the figures of the magnetic order that is given, and can change much with that order."], "caution": "The crystal's structure or ground state is in some doubt; see the notes after the results.", "structure": {"origin_choice": 2, "cell": {"a": 4.63, "b": 5.472, "c": 5.135}, "sites": [["Ti", "2a", 0.25, 0.25, 0.1333], ["Ti", "4e", 0.25, 0.0039, 0.6475], ["Ga", "2b", 0.25, 0.75, 0.1639]], "relaxed_in": "r²SCAN", "starting_structure": "a calculated one from the Open Quantum Materials Database"}, "values": {"plasma_frequency_eV": 2.0, "rms_fermi_velocity_1e5_m_per_s": 1.92, "resistivity_times_mean_free_path_1e-16_ohm_m2": 25.4, "lowest_plasma_frequency_eV": 1.84, "highest_plasma_frequency_eV": 2.25, "resistivity_times_mean_free_path_along_best_axis_1e-16_ohm_m2": 19.7, "resistivity_times_mean_free_path_along_worst_axis_1e-16_ohm_m2": 30.0}, "ground_state": {"method": "r²SCAN", "program": "dft", "energy_above_hull_meV_per_atom": 3, "magnetic_order": "antiferromagnetic"}, "notes_on_the_results": {"notes": ["The plasma frequency is 2.25 eV along b, 1.87 along c and 1.84 along a, with a root mean square of 2.00. On their own k-mesh, these sums have 0.67 states per eV and atom at the Fermi level.", "The resistivity times λ is 19.7 × 10⁻¹⁶ Ω m² along b, 29.6 along c and 30.0 along a, with a harmonic mean of 25.4.", "The remaining notes are on the crystal's structure and ground state.", "DFT often gives a metal weak moments that the real one lacks, so this one's may not be real."]}, "run_times": {"this_property": ["r²SCAN single point with band energies, 9 runs (16 atoms, 336 k-points, spin-polarised): from 50 s (bands at 610 k-points) to 2.5 min (bands at 320 k-points) on 16 vCPUs, summing to 12 min.", "BoltzTraP2, band interpolation and Boltzmann transport, 4 runs (16 atoms): from 4 s (24 bands, 87 irreducible k-points) to 16 s (24 bands, 1,640 irreducible k-points) on 4 vCPUs (AMD EPYC), summing to 30 s.", "Together these used 3.4 vCPU-hours."]}}